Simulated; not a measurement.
{"material": "Ti(0001) on Ta-ended Ta₂N(10−11) (ε-Fe₂N structure)", "family": "metal films on ceramics with which they would react", "design": {"metal": "Ti(0001)", "substrate": "Ta2N(10-11):Ta"}, "interface": "Ti(0001) on Ta-ended Ta₂N(10−11) (ε-Fe₂N structure)", "metal_structure": "hcp", "model": "A clean film on a clean face, at 0 K. It is strained to a common cell with at least six of its atoms to a layer, and never to a smaller one or a multiple of that, even where the two lattices match, so it usually meets the face at many different sites. The work of adhesion is the work to part them, or twice the metal's surface energy if that is less. The contact angle follows from it by the Young–Dupré equation.", "method": "r²SCAN+rVV10 with PAW at 450 eV, in the DFT code. The learned potential PET-MAD searched for the face's reconstruction and the film's placing, and DFT relaxed the lowest that it found, with the ceramic's lower half held and the film's outer layers rigid. There is no dipole correction. Each material's crystal and surface energy, and an insulator's band edges, were calculated once beforehand, and aren't among this design's timed runs.", "check_against_measurements": {"summary": "This method failed its check. On 45 pairs that would react, changes in the work of adhesion were 1.3 J/m² from those of liquid drops, mostly read at second hand, where 0.45 was allowed and predicting none gives 0.94. Under half of the large changes had the right sign. The drops' works were divided by 0.78, for temperature. A real drop lies on the products of its reaction, while this film lies on the unreacted crystal. The angle was not scored, and the height and any barrier are unchecked.", "properties": {}}, "warnings": ["This face's ending names its highest atoms, or an ionic crystal's highest cation, which needn't make up its whole outer plane."], "caution": "Some of these results are doubtful; see the notes after them.", "work_of_adhesion_J_per_m2": 4.81, "work_to_part_J_per_m2": 4.98, "work_to_part_before_sides_relax_J_per_m2": 6.44, "work_to_part_by_PET_MAD_J_per_m2": 4.65, "given_back_as_sides_relax_J_per_m2": {"film": 1.22, "ceramic": 0.24}, "contact_angle_degrees": 0, "metal_surface_energy_J_per_m2": 2.4, "ceramic_surface_energy_mean_of_both_faces_J_per_m2": 3.28, "first_layer_above_highest_ceramic_atom_angstrom": 1.27, "first_layer_to_nearest_ceramic_atom": {"Ti–Ta": {"least_angstrom": 2.6, "mean_angstrom": 2.79, "film_atoms": 14, "film_atoms_near_the_least": 13, "near_means_within_angstrom": 0.35}, "Ti–N": {"least_angstrom": 2.12, "mean_angstrom": 3.39, "film_atoms": 14, "film_atoms_near_the_least": 3, "near_means_within_angstrom": 0.35}}, "in_the_top_angstrom_of_a_cell_of_the_bare_face": "3 Ta", "area_angstrom2": 106.4, "film_principal_strains": [0.0582, -0.033], "angle_as_laid_between_film_shortest_in_plane_bond_and_face_shortest_repeat_degrees": 9.6, "k_mesh": [3, 3, 1], "crystals": ["Ta₂N is indexed in P-31m, with a = 5.279 Å, c = 4.921 Å, as DFT relaxed it. It started from the Materials Project's entry mp-1079438, which PET-MAD relaxed first."], "structure_relaxed_by_PET_MAD": {"cell_angstrom": [[3.355, 9.826, 0.0], [-9.147, 4.913, 0.0], [0.0, 0.0, 28.715]], "elements": ["Ta", "Ta", "Ta", "Ta", "Ta", "Ta", "Ta", "Ta", "Ta", "N", "N", "N", "Ta", "Ta", "Ta", "N", "N", "N", "Ta", "Ta", "Ta", "N", "N", "N", "Ta", "Ta", "Ta", "Ta", "Ta", "Ta", "Ta", "Ta", "Ta", "Ta", "Ta", "Ta", "N", "N", "N", "Ta", "Ta", "Ta", "N", "N", "N", "Ta", "Ta", "Ta", "N", "N", "N", "Ta", "Ta", "Ta", "Ta", "Ta", "Ta", "Ta", "Ta", "Ta", "Ta", "Ta", "Ta", "N", "N", "N", "Ta", "Ta", "Ta", "N", "N", "N", "Ta", "Ta", "Ta", "N", "N", "N", "Ta", "Ta", "Ta", "Ti", "Ti", "Ti", "Ti", "Ti", "Ti", "Ti", "Ti", "Ti", "Ti", "Ti", "Ti", "Ti", "Ti", "Ti", "Ti", "Ti", "Ti", "Ti", "Ti", "Ti", "Ti", "Ti", "Ti", "Ti", "Ti", "Ti", "Ti", "Ti", "Ti", "Ti", "Ti", "Ti", "Ti", "Ti", "Ti", "Ti", "Ti", "Ti", "Ti", "Ti", "Ti", "Ti", "Ti", "Ti", "Ti", "Ti", "Ti", "Ti", "Ti", "Ti", "Ti", "Ti", "Ti", "Ti", "Ti"], "positions_angstrom": [[-3.834, 7.989, 14.821], [-2.039, 3.022, 14.762], [-5.915, 12.674, 14.83], [-6.653, 7.797, 14.134], [-4.806, 2.869, 14.146], [0.514, 7.813, 14.123], [0.023, 0.901, 13.764], [-3.825, 10.78, 13.593], [-1.847, 5.858, 13.736], [-6.986, 5.784, 13.422], [-1.707, 10.692, 13.385], [0.267, 5.794, 13.405], [-4.829, 5.681, 13.032], [0.407, 10.608, 13.033], [-6.764, 10.593, 12.985], [-3.35, 7.184, 12.848], [-1.435, 2.26, 12.819], [-5.308, 12.121, 12.818], [0.039, 3.782, 12.659], [-3.846, 13.631, 12.624], [-1.899, 8.708, 12.624], [-6.972, 8.613, 12.19], [-5.051, 3.724, 12.197], [0.234, 8.64, 12.18], [-4.8, 8.491, 11.944], [-2.879, 3.6, 11.944], [2.405, 8.52, 11.953], [-7.191, 6.619, 11.413], [-1.895, 11.565, 11.39], [0.042, 6.629, 11.405], [-2.867, 6.438, 10.886], [-0.938, 1.531, 10.882], [-4.825, 11.348, 10.86], [-7.186, 9.453, 10.238], [-5.248, 4.557, 10.242], [0.036, 9.468, 10.24], [-5.033, 9.366, 9.996], [-3.102, 4.453, 9.996], [2.184, 9.366, 9.996], [-0.965, 4.348, 9.728], [-4.826, 14.174, 9.728], [-2.895, 9.261, 9.728], [-6.71, 5.871, 9.438], [-1.424, 10.784, 9.438], [0.506, 5.871, 9.438], [-5.249, 7.405, 9.107], [-3.318, 2.492, 9.107], [1.968, 7.405, 9.107], [-3.124, 7.325, 8.883], [-1.193, 2.412, 8.883], [-5.054, 12.238, 8.883], [-8.202, 7.188, 8.646], [-2.916, 12.102, 8.646], [-0.985, 7.188, 8.646], [-3.265, 5.369, 8.083], [2.021, 10.282, 8.083], [-5.196, 10.282, 8.083], [-6.384, 5.086, 7.452], [-1.098, 9.999, 7.452], [0.833, 5.086, 7.452], [-3.331, 8.173, 6.89], [-1.4, 3.26, 6.89], [-5.262, 13.086, 6.89], [0.734, 3.155, 6.614], [-3.127, 12.981, 6.614], [-1.196, 8.068, 6.614], [-6.277, 8.058, 6.505], [-4.347, 3.144, 6.505], [0.939, 8.058, 6.505], [-4.723, 9.529, 6.042], [-2.792, 4.616, 6.042], [2.494, 9.529, 6.042], [-8.519, 6.143, 5.957], [-3.233, 11.056, 5.957], [-1.303, 6.143, 5.957], [-6.467, 6.242, 5.5], [-1.181, 11.155, 5.5], [0.75, 6.242, 5.5], [-4.422, 5.922, 5.64], [0.864, 10.836, 5.64], [-6.352, 10.836, 5.64], [-7.993, 12.537, 16.806], [-5.602, 14.693, 16.633], [-9.83, 17.532, 16.711], [-12.614, 17.11, 16.138], [-5.46, 17.312, 16.105], [-7.154, 19.482, 16.692], [-9.671, 20.135, 15.873], [-3.257, 14.919, 15.39], [-4.941, 19.95, 15.371], [-7.241, 22.22, 16.145], [-11.835, 22.19, 16.701], [-4.725, 24.934, 15.834], [-7.527, 24.834, 15.448], [-2.075, 19.904, 15.947], [-4.233, 13.122, 18.596], [-4.647, 16.122, 18.633], [-7.455, 16.759, 18.23], [-10.532, 17.137, 18.851], [-2.485, 18.128, 18.893], [-5.115, 18.906, 18.411], [-8.532, 19.446, 18.703], [-11.219, 19.936, 18.291], [-2.931, 20.978, 18.434], [-6.303, 21.471, 18.685], [-9.148, 22.107, 18.065], [-6.984, 13.938, 18.811], [-9.766, 14.451, 18.282], [-9.323, 24.944, 18.244], [-5.727, 12.598, 20.902], [-6.315, 15.406, 20.902], [-9.168, 16.108, 20.902], [-12.021, 16.81, 20.902], [-4.05, 17.511, 20.902], [-6.903, 18.213, 20.902], [-9.756, 18.915, 20.902], [-3.462, 14.704, 20.902], [-4.637, 20.319, 20.902], [-7.49, 21.021, 20.902], [-10.344, 21.723, 20.902], [-5.225, 23.126, 20.902], [-8.078, 23.828, 20.902], [-1.784, 19.617, 20.902], [-4.021, 13.066, 23.215], [-4.609, 15.874, 23.215], [-7.462, 16.576, 23.215], [-10.315, 17.277, 23.215], [-2.343, 17.979, 23.215], [-5.196, 18.681, 23.215], [-8.05, 19.383, 23.215], [-10.903, 20.085, 23.215], [-2.931, 20.787, 23.215], [-5.784, 21.489, 23.215], [-8.638, 22.191, 23.215], [-6.874, 13.768, 23.215], [-9.727, 14.47, 23.215], [-9.225, 24.998, 23.215]]}, "structure_relaxed_by_DFT": {"cell_angstrom": [[3.355, 9.826, 0.0], [-9.147, 4.913, 0.0], [0.0, 0.0, 28.715]], "elements": ["Ta", "Ta", "Ta", "Ta", "Ta", "Ta", "Ta", "Ta", "Ta", "N", "N", "N", "Ta", "Ta", "Ta", "N", "N", "N", "Ta", "Ta", "Ta", "N", "N", "N", "Ta", "Ta", "Ta", "Ta", "Ta", "Ta", "Ta", "Ta", "Ta", "Ta", "Ta", "Ta", "N", "N", "N", "Ta", "Ta", "Ta", "N", "N", "N", "Ta", "Ta", "Ta", "N", "N", "N", "Ta", "Ta", "Ta", "Ta", "Ta", "Ta", "Ta", "Ta", "Ta", "Ta", "Ta", "Ta", "N", "N", "N", "Ta", "Ta", "Ta", "N", "N", "N", "Ta", "Ta", "Ta", "N", "N", "N", "Ta", "Ta", "Ta", "Ti", "Ti", "Ti", "Ti", "Ti", "Ti", "Ti", "Ti", "Ti", "Ti", "Ti", "Ti", "Ti", "Ti", "Ti", "Ti", "Ti", "Ti", "Ti", "Ti", "Ti", "Ti", "Ti", "Ti", "Ti", "Ti", "Ti", "Ti", "Ti", "Ti", "Ti", "Ti", "Ti", "Ti", "Ti", "Ti", "Ti", "Ti", "Ti", "Ti", "Ti", "Ti", "Ti", "Ti", "Ti", "Ti", "Ti", "Ti", "Ti", "Ti", "Ti", "Ti", "Ti", "Ti", "Ti", "Ti"], "positions_angstrom": [[-3.883, 7.98, 14.803], [-2.023, 3.034, 14.704], [-5.889, 12.761, 14.777], [-6.708, 7.782, 14.125], [-4.799, 2.869, 14.094], [0.526, 7.787, 14.114], [0.053, 0.889, 13.708], [-3.816, 10.789, 13.574], [-1.821, 5.849, 13.698], [-6.979, 5.782, 13.362], [-1.696, 10.694, 13.332], [0.269, 5.782, 13.358], [-4.833, 5.698, 13.01], [0.409, 10.596, 13.019], [-6.756, 10.584, 12.983], [-3.349, 7.194, 12.846], [-1.447, 2.253, 12.799], [-5.3, 12.112, 12.787], [0.018, 3.792, 12.558], [-3.855, 13.641, 12.539], [-1.905, 8.705, 12.554], [-6.978, 8.619, 12.184], [-5.061, 3.736, 12.169], [0.224, 8.634, 12.182], [-4.808, 8.514, 11.937], [-2.904, 3.61, 11.929], [2.382, 8.516, 11.934], [-7.168, 6.644, 11.385], [-1.89, 11.566, 11.37], [0.063, 6.642, 11.375], [-2.861, 6.437, 10.883], [-0.948, 1.522, 10.874], [-4.822, 11.348, 10.846], [-7.18, 9.458, 10.229], [-5.248, 4.557, 10.224], [0.037, 9.466, 10.228], [-5.033, 9.366, 9.996], [-3.102, 4.453, 9.996], [2.184, 9.366, 9.996], [-0.965, 4.348, 9.728], [-4.826, 14.174, 9.728], [-2.895, 9.261, 9.728], [-6.71, 5.871, 9.438], [-1.424, 10.784, 9.438], [0.506, 5.871, 9.438], [-5.249, 7.405, 9.107], [-3.318, 2.492, 9.107], [1.968, 7.405, 9.107], [-3.124, 7.325, 8.883], [-1.193, 2.412, 8.883], [-5.054, 12.238, 8.883], [-8.202, 7.188, 8.646], [-2.916, 12.102, 8.646], [-0.985, 7.188, 8.646], [-3.265, 5.369, 8.083], [2.021, 10.282, 8.083], [-5.196, 10.282, 8.083], [-6.384, 5.086, 7.452], [-1.098, 9.999, 7.452], [0.833, 5.086, 7.452], [-3.331, 8.173, 6.89], [-1.4, 3.26, 6.89], [-5.262, 13.086, 6.89], [0.734, 3.155, 6.614], [-3.127, 12.981, 6.614], [-1.196, 8.068, 6.614], [-6.277, 8.058, 6.505], [-4.347, 3.144, 6.505], [0.939, 8.058, 6.505], [-4.723, 9.529, 6.042], [-2.792, 4.616, 6.042], [2.494, 9.529, 6.042], [-8.519, 6.143, 5.957], [-3.233, 11.056, 5.957], [-1.303, 6.143, 5.957], [-6.467, 6.242, 5.5], [-1.181, 11.155, 5.5], [0.75, 6.242, 5.5], [-4.422, 5.922, 5.64], [0.864, 10.836, 5.64], [-6.352, 10.836, 5.64], [-7.939, 12.359, 16.743], [-5.514, 14.757, 16.551], [-9.646, 17.395, 16.631], [-12.538, 17.104, 16.117], [-5.597, 17.343, 16.127], [-7.203, 19.797, 16.528], [-9.736, 20.086, 15.796], [-3.25, 14.903, 15.328], [-4.951, 19.891, 15.316], [-7.175, 22.417, 16.151], [-12.056, 22.175, 16.668], [-4.667, 24.844, 15.832], [-7.494, 24.87, 15.375], [-2.096, 19.915, 15.88], [-4.251, 13.134, 18.532], [-4.731, 16.126, 18.581], [-7.483, 16.66, 18.282], [-10.68, 17.283, 18.678], [-2.457, 18.162, 18.726], [-5.163, 18.953, 18.341], [-8.501, 19.398, 18.561], [-11.216, 20.048, 18.343], [-2.894, 20.928, 18.46], [-6.342, 21.619, 18.606], [-9.161, 22.057, 17.973], [-6.977, 13.947, 18.66], [-9.714, 14.592, 18.185], [-9.273, 24.92, 18.234], [-5.657, 12.577, 20.791], [-6.244, 15.385, 20.791], [-9.098, 16.087, 20.791], [-11.951, 16.788, 20.791], [-3.979, 17.49, 20.791], [-6.832, 18.192, 20.791], [-9.685, 18.894, 20.791], [-3.391, 14.683, 20.791], [-4.567, 20.298, 20.791], [-7.42, 21.0, 20.791], [-10.273, 21.702, 20.791], [-5.155, 23.106, 20.791], [-8.008, 23.807, 20.791], [-1.714, 19.596, 20.791], [-3.95, 13.045, 23.104], [-4.538, 15.853, 23.104], [-7.391, 16.554, 23.104], [-10.245, 17.256, 23.104], [-2.273, 17.958, 23.104], [-5.126, 18.66, 23.104], [-7.979, 19.362, 23.104], [-10.832, 20.064, 23.104], [-2.861, 20.766, 23.104], [-5.714, 21.468, 23.104], [-8.567, 22.17, 23.104], [-6.804, 13.747, 23.104], [-9.657, 14.449, 23.104], [-9.155, 24.977, 23.104]]}, "work_of_adhesion_is_capped": "The calculated work to part is larger than the metal's own work of cohesion, so the work of adhesion is the latter. The work to part is the interface's, and a margin of under about 0.1 J/m² doesn't settle which would break first.", "notes_on_the_results": {"warnings": ["The first layer's atoms have moved sideways against one another by 1.2 Å in rms, so that layer has turned or rearranged under the rest of the film, and the results are for that structure. In PET-MAD this placing takes 4.65 J/m² to part, against a median of 4.56 for all 16.", "The ceramic's top, from which the height is taken, is at its highest Ta, and 0.26 Å above the bare face's. Of the atoms in its outer 1 Å, 5 of 9 Ta have risen by 0.15 to 0.26 Å. The rest have kept their heights within 0.1 Å.", "Relaxed from where they part, the two sides would give 5.16 J/m². The work to part is less, since a side lies lower when it's relaxed as it was first made.", "By PET-MAD's energies of known phases, these two would react, by 0.26 eV an atom. This is their contact before any new phase has grown."]}, "run_times": ["search of a film's placings with PET-MAD (137 atoms): 108 s on 16 vCPUs (Intel Xeon).", "r²SCAN+rVV10 relaxation of a slab, 6 runs (56 to 137 atoms): 47 to 2,744 s each on 16 vCPUs (AMD EPYC, Intel Xeon)."]}